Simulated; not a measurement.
{"formula": "Li2BaMg2Si2", "space_group": "R-3m", "property": "surface energy and work function", "of": {"face": "(0 0 0 1)", "termination": "half a plane of Ba, with Si at 2.41 Å beneath it as cut"}, "method": {"name": "r²SCAN on a slab", "program": "dft", "known_error": "In our r²SCAN tests, work functions were 0.2 eV too low on average and up to 0.7 (37 faces of 16 crystals), and five elements' mean surface energies within 21% of measurement; compounds' are untested."}, "notes": ["The surface stress is rough: in our test on one face of a metal, it went from 0.8 to 1.9 N/m with the mesh and the thickness.", "The cut leaves half of one plane on each side, and a face that ends in a whole plane can have very different values.", "The cut breaks 16.6 Ba–Si (3.57 Å), 16.6 Li–Ba (3.66 Å) and 5.5 Ba–Mg (3.55 Å) bonds per nm², for the two new faces together.", "The slab is bare and stoichiometric. A learned potential (PET-OMat) chose its cut and starting positions, from which r²SCAN relaxed it. A reconstruction may have been missed, and no other thickness was tried."], "caution": "Some of these results are doubtful; see the notes after them.", "structure": {"cell": {"a": 4.567, "c": 26.178}, "sites": [["Li", "6c", 0, 0, 0.4303], ["Ba", "3a", 0, 0, 0], ["Mg", "6c", 0, 0, 0.1357], ["Si", "6c", 0, 0, 0.2413]], "relaxed_in": "r²SCAN", "starting_structure": "a measured one from the Crystallography Open Database", "slab": {"atoms": 28, "thickness_A": 17.5, "surface_cell": {"a": 4.57, "b": 7.91, "gamma": 90.0}}}, "values": {"surface_energy_J_per_m2": 0.76, "work_function_eV": 1.42, "tensile_surface_stress_averaged_over_directions_N_per_m": 0.4, "outer_atoms_move_out_from_slab_middle_A": {"Ba": -0.35}}, "ground_state": {"method": "r²SCAN", "program": "dft", "energy_above_hull_meV_per_atom": 0, "magnetic_order": "none"}, "notes_on_the_results": {"notes": ["Those differ slightly, which adds to the error of any difference between the runs, and can by itself fail a check.", "The remaining notes are on the crystal's structure and ground state.", "The ground state's bands, in r²SCAN, touch or overlap only slightly, and that functional can close a real gap."]}, "run_times": {"this_property": ["The learned potential PET-OMat, first guess at the structure, which DFT may not use (7 atoms): 16 s on 4 vCPUs (Intel Xeon).", "The learned potential PET-OMat, screening and relaxations of candidate slabs, 3 runs (at most 112 atoms): from 22 s (1 face) to 3.6 min (14 faces) on 16 vCPUs (Intel Xeon), summing to 4.8 min.", "r²SCAN relaxation in a fixed cell, 4 runs (cell with vacuum): from 30 s (28 atoms, 32 k-points, 4 steps) to 45 s (56 atoms, 16 k-points, 5 steps) on 16 vCPUs (Intel Xeon), summing to 2.6 min.", "r²SCAN single point, 5 runs: from 27 s (14 atoms, 648 k-points) to 76 s (28 atoms, 72 k-points, cell with vacuum) on 16 vCPUs (Intel Xeon), summing to 4.7 min.", "r²SCAN single point, 2 runs (7 atoms): 77 s (1,224 k-points) and 81 s (1,296 k-points) on 4 vCPUs (Intel Xeon).", "r²SCAN single point with band energies, 2 runs (cell with vacuum): 52 s (56 atoms, 36 k-points, bands at 12 k-points) and 2.2 min (28 atoms, 72 k-points, bands at 18 k-points) on 16 vCPUs.", "r²SCAN single point (28 atoms, 84 k-points, cell with vacuum): 50 s on 16 vCPUs (Intel Xeon).", "Together these used 4.5 vCPU-hours.", "These runs were for 4 cuts of its faces together."]}}